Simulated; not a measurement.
{"formula": "Na2Cr2O7·2H2O", "space_group": "P2_1", "property": "a calculation that gave no result", "of": {"calculation": "Bader's analysis"}, "method": {"name": "Bader's analysis, for the crystal as relaxed in r²SCAN", "program": "dft"}, "notes": ["The remaining notes are on the crystal's structure and ground state.", "In a chromate or an alkali metal's vanadate, the gap in r²SCAN can be too wide, as four were by 15 to 23% in our tests."], "structure": {"cell": {"a": 6.055, "b": 10.669, "c": 12.656, "beta": 95.05}, "sites": [["Na", "2a", 0.0365, 0, 0.2442], ["Na", "2a", 0.1076, 0.4734, 0.4694], ["Na", "2a", 0.3234, -0.0004, 0.7722], ["Na", "2a", 0.3465, 0.5121, 0.9835], ["Cr", "2a", 0.1489, 0.3192, 0.1972], ["Cr", "2a", 0.1618, 0.8178, 0.0119], ["Cr", "2a", 0.3552, 0.7621, 0.5489], ["Cr", "2a", 0.4416, 0.31, 0.6648], ["O", "2a", -0.0013, 0.9055, 0.0732], ["O", "2a", 0.0087, 0.5985, 0.3106], ["O", "2a", 0.1065, 0.6727, 0.0319], ["O", "2a", 0.1148, 0.8479, 0.8742], ["O", "2a", 0.1194, 0.7997, 0.4905], ["O", "2a", 0.1172, 0.3352, 0.3209], ["O", "2a", 0.1349, 0.0819, 0.4201], ["O", "2a", 0.1938, 0.3368, 0.6956], ["O", "2a", 0.2184, 0.1784, 0.1725], ["O", "2a", 0.3157, 0.5894, 0.8056], ["O", "2a", 0.3226, 0.4191, 0.1563], ["O", "2a", 0.3427, 0.1197, 0.9288], ["O", "2a", 0.3818, 0.82, 0.6665], ["O", "2a", 0.3808, 0.6115, 0.5531], ["O", "2a", 0.3904, 0.913, 0.2813], ["O", "2a", 0.4187, 0.8455, 0.0478], ["O", "2a", 0.4331, 0.3243, 0.5248], ["O", "2a", 0.4808, 0.6705, 0.3012], ["H", "2a", 0.0349, 0.1856, 0.6811], ["H", "2a", 0.1137, 0.172, 0.4167], ["H", "2a", 0.151, 0.6042, 0.2814], ["H", "2a", 0.197, 0.1311, 0.9542], ["H", "2a", 0.295, 0.0717, 0.4271], ["H", "2a", 0.3464, 0.6755, 0.7878], ["H", "2a", 0.4049, 0.2039, 0.9281], ["H", "2a", 0.4297, 0.5421, 0.7731]], "relaxed_in": "r²SCAN", "starting_structure": "a calculated one from the Materials Project"}, "ground_state": {"method": "r²SCAN", "program": "dft", "energy_above_hull_meV_per_atom": 1, "magnetic_order": "none"}, "notes_on_the_results": {"notes": ["The DFT code has no result, since this run didn't finish."]}, "run_times": {"this_calculation": ["r²SCAN single point with Bader charges, stopped by an error, 3 runs (68 atoms, 54 k-points): 3.6 to 8.9 min each on 16 vCPUs (AMD EPYC), summing to 16 min."]}}